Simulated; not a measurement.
{"formula": "GeSeS", "space_group": "P2_1/c", "property": "point defect", "of": {"defect": "F on S's site"}, "method": {"name": "HSE06 supercell at one k-point, with the atoms held where r²SCAN+rVV10 left them after a search in PBEsol, and corrected for its size", "program": "VASP 6.6.1, with our DFT code for the band gap and the permittivities, and pydefect 0.10.1 for the correction", "known_error": "Twenty donors' levels were 0.13 eV from measured ones on average, but the eight deeper than 0.1 eV were 0.3 off and the worst 1.2."}, "notes": ["Charges from +1 to −3 were calculated, in a supercell of 48 atoms whose images lie 11.5 Å apart. There, at one mean-value k-point, away from Γ, VASP relaxed 17 defect structures with PBEsol, and then, with r²SCAN+rVV10, the best at each charge that the defect held. A relaxation stops, often at its first step in the second functional, once it is predicted to gain under 4 meV more in the first or 8 meV in the second, and that gain is counted. One that runs out of steps may have up to 50 meV left. The size correction (after Kumagai and Oba) uses a static permittivity of 5.7 to 8.2 by axis.", "Only the nearest neighbours are listed, so longer bonds may be left out.", "The remaining notes are on the crystal's structure and ground state.", "The gap in r²SCAN+rVV10 is typically 20 to 30% too narrow, by our tests."], "caution": "Some of these results are doubtful; see the notes after them.", "structure": {"cell": {"a": 6.207, "b": 8.434, "c": 5.989, "beta": 99.86}, "sites": [["Ge", "4e", 0.1269, 0.1388, 0.1275], ["Se", "4e", 0.2529, 0.6076, 0.5073], ["S", "4e", 0.2533, 0.1385, 0.4985]], "relaxed_in": "r²SCAN+rVV10", "starting_structure": "a calculated one, made by putting other elements into a structure from the Materials Project or the Crystallography Open Database and relaxing it with the learned potential PET-OMat"}, "values": {"host_band_gap_eV": 2.61, "stable_charges": [1, 0, -1], "transition_levels": [{"charges": "+1/0", "above_valence_band_eV": 1.55, "below_conduction_band_eV": 1.06}, {"charges": "0/-1", "above_valence_band_eV": 1.77, "below_conduction_band_eV": 0.84}]}, "ground_state": {"method": "r²SCAN+rVV10", "program": "our DFT code", "energy_above_hull_meV_per_atom": 7, "magnetic_order": "none"}, "notes_on_the_results": {"notes": ["VASP then ran HSE06 on five of the defect's structures and on the perfect cell, with the atoms held. Those are the states that were stable in r²SCAN or might become so, and the hybrid hasn't tested any other charge. The valence-band top is the perfect cell's highest level, moved by r²SCAN's step from its k-point to the true top, and the gap of 2.6 eV is HSE06's by our DFT code.", "As the Fermi level rises through the gap, the defect's charge goes from +1 to 0, then −1. (+1/0) lies 1.55 eV above the valence-band top and 1.06 eV below the conduction-band bottom. (0/−1) lies 1.77 eV above the valence-band top and 0.84 eV below the conduction-band bottom.", "Counting from the valence-band top, the study from r²SCAN+rVV10's energies, in the same gap, has (+1/0) at 1.38 eV; (0/−1) at 1.69 eV.", "At a charge of +1, it has 2 Ge at 1.96 to 2.01 Å, where S had 2 Ge at 2.23 Å, and lies 0.8 Å off the site. At a charge of 0, with one unpaired electron and 75% of the atoms' spin on one Ge and two Se, it has 1 Ge at 1.80 Å, where S had 2 Ge at 2.23 Å (of which 1 Ge is now 2.67 Å away), and lies 0.8 Å off the site. At a charge of −1, it has 1 Ge at 1.85 Å, where S had 2 Ge at 2.23 Å (of which 1 Ge is now 2.84 Å away), and lies 1.0 Å off the site.", "The charge 0 is stable by only 0.11 eV, which is within this method's error, so it may not be stable at all. HSE06 often makes so wide a gap too narrow, by a few tenths of an eV or, in the widest, by over 2 eV, so levels may lie further from one edge or both than is given, and one just inside the true gap may be missed."]}, "run_times": {"this_property": ["Our DFT code, r²SCAN single point, 2 runs (12 atoms): 9 s (36 k-points) and 17 s (126 k-points) on 4 vCPUs (AMD EPYC).", "Our DFT code, r²SCAN single point with band energies, 2 runs (12 atoms, 36 k-points): 8 s (bands at 56 k-points) and 12 s (bands at 95 k-points) on 16 vCPUs (AMD EPYC).", "Our DFT code, r²SCAN single point with band energies, 3 runs (12 atoms): from 13 s (36 k-points, bands at 30 k-points) to 17 s (60 k-points, bands at 4 k-points) on 4 vCPUs (AMD EPYC), summing to 46 s.", "Our DFT code, HSE06 single point with band energies (12 atoms, 45 k-points, bands at 6 k-points): 2.6 min on 16 vCPUs (AMD EPYC).", "Our DFT code, r²SCAN DFPT Γ-point phonons, permittivity and Born charges with their ground state (12 atoms, 60 k-points, further k-points of its own for the field's response): 53 s on 16 vCPUs (AMD EPYC).", "pydefect, finite-size charge corrections, 22 runs: 2 to 4 s each on 4 vCPUs (AMD EPYC), summing to 58 s.", "Its runs, timed or not, include those on the perfect crystal, and the semilocal search for the defect's structures."]}}